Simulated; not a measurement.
{"formula": "Sr2GaNbO6", "space_group": "I4/m", "property": "point defect", "of": {"defect": "Nb vacancy"}, "method": {"name": "DD-RSH-CAM supercell at one k-point, with the atoms held where r²SCAN left them after a search in PBEsol, and corrected for its size", "program": "VASP 6.6.1, with our DFT code for the band gap and the permittivities, and pydefect 0.10.1 for the correction", "known_error": "This sort of defect wasn't checked systematically, but donors' levels deeper than 0.1 eV were 0.4 eV from measured ones on average, and anion vacancies' 0.2 eV."}, "notes": ["Charges from +3 to −5 were calculated, in a supercell of 60 atoms whose images lie 9.6 Å apart. There, at one mean-value k-point, away from Γ, VASP relaxed 72 defect structures with PBEsol, and then, with r²SCAN, the best at each charge that the defect held. A relaxation stops, often at its first step in the second functional, once it is predicted to gain under 4 meV more in the first or 8 meV in the second, and that gain is counted. One that runs out of steps may have up to 50 meV left. The size correction (after Kumagai and Oba) uses a static permittivity of 28 to 31 by axis.", "Each charge's spin was chosen at a k-point that splits degenerate levels, and in PBEsol unless another came close there, so a higher one may be the true one. Only the nearest neighbours are listed, so longer bonds may be left out.", "The remaining notes are on the crystal's structure and ground state.", "In a wide-gap oxide of Ti, V, Nb, Ta, Mo or W, the gap in r²SCAN is typically 0 to 15% below the measured edge of absorption, by our tests."], "caution": "Some of these results are doubtful; see the notes after them.", "structure": {"cell": {"a": 5.562, "c": 7.929}, "sites": [["Sr", "4d", 0, 0.5, 0.25], ["Ga", "2a", 0, 0, 0], ["Nb", "2b", 0, 0, 0.5], ["O", "4e", 0, 0, 0.2501], ["O", "8h", 0.2218, 0.2779, 0]], "relaxed_in": "r²SCAN", "starting_structure": "a calculated one from the Materials Cloud three-dimensional crystals database, as copied in the data set Massive Atomic Diversity"}, "values": {"host_band_gap_eV": 6.12, "stable_charges": null, "transition_levels": [{"charges": "+3/+2", "above_valence_band_eV": 1.56, "below_conduction_band_eV": 4.56}, {"charges": "+2/-1", "above_valence_band_eV": null, "below_conduction_band_eV": null}, {"charges": "-1/-5", "above_valence_band_eV": 2.72, "below_conduction_band_eV": 3.4}]}, "ground_state": {"method": "r²SCAN", "program": "our DFT code", "energy_above_hull_meV_per_atom": 0, "magnetic_order": "none"}, "notes_on_the_results": {"notes": ["VASP then ran DD-RSH-CAM on ten of the defect's structures and on the perfect cell, with the atoms held. Those are the states that were stable in r²SCAN or might become so, and the hybrid hasn't tested any other charge. The valence-band top is the perfect cell's highest level, moved by r²SCAN's step from its k-point to the true top, and the gap of 6.1 eV is DD-RSH-CAM's by our DFT code. DD-RSH-CAM's share of exact exchange falls from 100% at short range to 23% at long range, which is the inverse of the crystal's electronic permittivity, and is half way between at 0.3 Å. Where a band edge is made of d levels whose shell isn't full, DD-RSH-CAM's gap can be far too wide: by 1 to 3 eV in the monoxides from MnO to NiO (Liu et al., 2020, J. Phys.: Condens. Matter 32, 015502). In our tests it is 0.7 eV too wide in TiO₂, whose shell is empty, and in LiCoO₂, whose cobalt has no moment, it is 6.5 eV where HSE06 gives 4.2.", "The study in r²SCAN has these doubts. The closed shell at a charge of +1 came out unstable beside a stable open one, from whose structure it wasn't started. So a lower form or spin of it may have been missed, and its energy and levels aren't settled. With the Fermi level at the conduction-band bottom, Ga on Nb's site and a distant vacancy of Ga together cost 1.7 eV less, so there this vacancy may turn into such a pair. The hybrid ran only on its structures, so a level beside a charge of +1 isn't settled here either.", "As the Fermi level rises through the gap, the defect's charge seems to go from +3 to +2, then −1, then −5. (+3/+2) lies 1.56 eV above the valence-band top and 4.56 eV below the conduction-band bottom. (+2/−1) isn't settled, and came out 2.49 eV above the valence-band top and 3.63 eV below the conduction-band bottom. It takes more than one electron at once (negative U), and there the charge +1 lies 0.51 eV higher and 0 lies 0.41 eV higher. (−1/−5) lies 2.72 eV above the valence-band top and 3.40 eV below the conduction-band bottom. It takes more than one electron at once (negative U), and there the charge −2 lies 0.23 eV higher, −3 lies 0.50 eV higher and −4 lies 0.11 eV higher.", "Counting from the valence-band top, the study from r²SCAN's energies, in HSE06's gap of 5.0 eV, has (+3/+2) at 1.17 eV; (+2/−1) at 1.68 eV; (−1/−5) at 1.90 eV. That puts (+3/+2) 3.79 eV, (+2/−1) 3.27 eV and (−1/−5) 3.05 eV below HSE06's conduction-band bottom. Not all of that study's levels are settled.", "At a charge of −5, its 6 nearest O (at first 1.98 Å away) move about 0.15 Å outwards. At a charge of −1, one O atom nearby moves 1.5 Å, and then has 2 O at 1.48 Å. At a charge of +2, with one unpaired electron and 62% of the atoms' spin on one O, one O atom nearby moves 1.5 Å, and then has 2 O at 1.43 Å, while one other O atom moves 1.4 Å, and 5 atoms have between them formed 3 O–O bonds of 1.39 to 1.44 Å. At a charge of +3, with two unpaired electrons and 89% of the atoms' spin on four O, one O atom nearby moves 1.5 Å, and then has 2 O at 1.38 to 1.41 Å, while one other O atom moves 1.3 Å, and 5 atoms have between them formed 3 O–O bonds of 1.31 to 1.41 Å.", "At a charge of 0, DD-RSH-CAM leaves a force of 2.7 eV/Å, net of any in the perfect cell, on an atom of a localised state that misses being stable by 0.41 eV, so that state might gain up to some tenths of an eV by relaxing.", "At a charge of −3 or above, the vacancy's holes can bond the anions around it in many ways. So further starting structures brought those anions together, or moved one towards the empty site. The most promising new structures, if any, were also relaxed in r²SCAN, and count where it finds them clearly lower. A still lower one isn't ruled out. At a charge of −5 the correction for the cell's size is 3.3 eV. It takes the charge as a point, and hasn't been tested here at so high a charge, so what rests on that state is less sure than usual.", "In r²SCAN another spin lay about as low at a charge of +3. The hybrid wasn't run with that spin, so such a charge may be more stable than it seems here."]}, "run_times": {"this_property": ["Our DFT code, r²SCAN DFPT permittivity and Born charges with their ground state (10 atoms, 4×4×4 k-mesh, further k-points of its own for the field's response): 17 s on 4 vCPUs (AMD EPYC).", "Our DFT code, RPA@r²SCAN dielectric matrix at one q-point with its ground state (10 atoms, 4 k-points, 1,101 empty bands, 150 eV screening cutoff): 14 s on 16 vCPUs (AMD EPYC).", "Our DFT code, DD-RSH-CAM single point (10 atoms, 4×4×4 k-mesh): 18 s on 16 vCPUs (AMD EPYC).", "Our DFT code, DD-RSH-CAM's screened stand-in single point with band energies (10 atoms, 4×4×4 k-mesh, bands at 4 k-points): 45 s on 16 vCPUs (AMD EPYC).", "Our DFT code, r²SCAN single point (10 atoms, 4×4×4 k-mesh): 7 s on 4 vCPUs (AMD EPYC).", "Our DFT code, HSE06 single point with band energies (10 atoms, 4×4×4 k-mesh, bands at 4 k-points): 27 s on 16 vCPUs (AMD EPYC).", "Our DFT code, r²SCAN single point with band energies (10 atoms, 6×6×6 k-mesh, bands at 4 k-points): 10 s on 4 vCPUs (AMD EPYC).", "Our DFT code, r²SCAN DFPT Γ-point phonons, permittivity and Born charges with their ground state (10 atoms, 4×4×4 k-mesh, further k-points of its own for the field's response): 14 s on 16 vCPUs (AMD EPYC).", "pydefect, finite-size charge corrections, 98 runs: 2 to 5 s each on 4 vCPUs, summing to 3.5 min.", "Its runs, timed or not, include those on the perfect crystal, and the semilocal search for the defect's structures."]}}